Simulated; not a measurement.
{"formula": "SrBiO3", "space_group": "P2_1/c", "property": "elastic stiffness", "method": {"name": "r²SCAN, from the stresses under strains of about 1% with the atoms relaxed, at 0 K", "program": "dft", "known_error": "In our tests of r²SCAN on semiconductors and insulators without moments, the bulk modulus was typically 6% from the measured one (167 crystals), and the shear modulus 4%, mostly too high (57)."}, "notes": ["The constants are the independent ones, in Voigt's notation, with x along a and y in the plane of a and b.", "The first three moduli are a polycrystal's, as Hill's means of Reuss's and Voigt's bounds, and they give the sound speeds and the Debye temperature. The hydrostatic bulk modulus is a single crystal's, in the limit of zero pressure. The minimum conductivity is Cahill's estimate of what vibrations alone would carry in the same solid fully disordered, at high temperature, and isn't the crystal's.", "An elastically stable crystal can still have unstable vibrations.", "The values leave out spin–orbit coupling.", "The remaining notes are on the crystal's structure and ground state.", "With spin–orbit coupling a gap in r²SCAN is usually too narrow, so it needn't be nearer the real one than the gap without."], "caution": "The crystal's structure or ground state is in some doubt; see the notes after the results.", "values": {"bulk_modulus_GPa": 122, "shear_modulus_GPa": 55.6, "young_modulus_GPa": 145, "poisson_ratio": 0.3, "elastically_stable": true, "elastic_constants_GPa": {"C11": 185, "C12": 101, "C13": 75.8, "C22": 205, "C23": 74.2, "C33": 203, "C44": 58.6, "C55": 47.0, "C66": 64.0, "C15": 0.4, "C25": 7.8, "C35": -9.8, "C46": 4.8}, "density_g_per_cm3": 7.39, "hydrostatic_bulk_modulus_GPa": 121, "bulk_modulus_bounds_GPa": [121, 122], "shear_modulus_bounds_GPa": [54.6, 56.7], "universal_anisotropy_index": 0.2, "bulk_over_shear_modulus": 2.19, "young_moduli_along_x_y_z_GPa": [126, 141, 162], "linear_compressibilities_along_x_y_z_per_TPa": [2.88, 2.35, 3.0], "longitudinal_sound_speed_km_per_s": 5.15, "transverse_sound_speed_km_per_s": 2.74, "mean_sound_speed_km_per_s": 3.06, "debye_temperature_K": 366, "minimum_lattice_thermal_conductivity_W_per_m_K": 0.95}, "structure": {"cell": {"a": 5.948, "b": 6.128, "c": 10.362, "beta": 124.94}, "sites": [["Sr", "4e", 0.2365, 0.0502, 0.7507], ["Bi", "2a", 0, 0, 0], ["Bi", "2d", 0.5, 0, 0.5], ["O", "4e", 0.1298, 0.2154, 0.4413], ["O", "4e", 0.2344, 0.6932, 0.4476], ["O", "4e", 0.3419, 0.0417, 0.2376]], "relaxed_in": "r²SCAN", "starting_structure": "a measured one from the Crystallography Open Database"}, "ground_state": {"method": "r²SCAN", "program": "dft", "energy_above_hull_meV_per_atom": 0, "magnetic_order": "none"}, "notes_on_the_results": {"notes": ["The remaining notes are on the crystal's structure and ground state.", "Learned potentials relaxed some other structures of this formula and put them higher, and DFT didn't calculate them, so one may still be lower.", "At its size, the gap in r²SCAN is typically 20 to 40% too narrow, by our tests, and can be under half the real one."]}, "run_times": {"this_property": ["r²SCAN relaxation in a fixed cell for the elastic constants, 9 runs (20 atoms, 200 k-points): from 46 s (2 steps) to 3.7 min (9 steps) on 16 vCPUs, summing to 16 min."]}}